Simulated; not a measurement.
{"formula": "BaAcMnN4", "space_group": "P2_1/m", "property": "orbital make-up of the electronic states", "method": {"name": "r²SCAN, with Löwdin's projections of the states", "program": "our DFT code", "known_error": "In our tests on 61 crystals, our DFT code and VASP agreed within 0.05 eV on a centre and 1 point on a share nine times in ten, but another choice of orbitals often changes a share by 10 to 60% of itself, and typically moves a centre by 0.1 eV, or by 0.3 for an early metal's d and 0.7 for a metal's p."}, "notes": ["Our DFT code projects the states on free atoms' orbitals, made orthogonal by Löwdin's method, and our own script averages over energy, so counts and shares are approximate.", "A shell's centre is the mean energy of the middle 80% of its filled states, over all its element's atoms, and its marks are the means around their 10% and 90% points. Its count includes its share of the bonds, so a formally empty shell has one too.", "What a shell has below the lowest energy that is counted, as in the 2s bands of N, O and F, is left out, so its count can be short.", "Energies are from the valence-band top, and states are counted down to −12 eV, or −17 for Ba 5p. A shell may have gaps between its marks, so its centre is a mean and needn't be a level. Weight in a distant band can pull a mark far out, and the centre too.", "The shares of the highest filled and the lowest empty state are means over any states that are degenerate with them. Those within 0.3 eV can differ, since a flatter band nearby can outweigh that state.", "The rest of the states lies in shells that aren't named, such as most elements' outer s, or in no orbital, as between the atoms. Most metals' empty p shells aren't projected on, so their neighbours' counts and shares take in part of that weight.", "The empty d shell of Ba is projected on for the shares, and not for the counts.", "The d shells of Ba and Ac are wide enough to take in part of the neighbours' states, so their weight in the filled states can be too high.", "The f shell of Ac is empty in the free atom, so its count is mixed in from other states, and its weight in the filled states depends much on the projection.", "These states are calculated without spin–orbit coupling, which would split Ba 5p.", "The remaining notes are on the crystal's structure and ground state.", "The gap in r²SCAN is typically 20 to 30% too narrow, by our tests."], "values": {"filled_shells": {"Ba 5p": {"electrons_per_atom": 5.9, "centre_eV": -11.67, "lower_mark_eV": -12.9, "upper_mark_eV": -10.9}, "Mn 3d": {"electrons_per_atom": 5.0, "centre_eV": -3.76, "lower_mark_eV": -4.4, "upper_mark_eV": -3.2}, "Ac 6d": {"electrons_per_atom": 1.3, "centre_eV": -2.37, "lower_mark_eV": -4.5, "upper_mark_eV": -0.6}, "Ac 5f": {"electrons_per_atom": 0.5, "centre_eV": -1.8, "lower_mark_eV": -5.3, "upper_mark_eV": -0.3}, "N 2p": {"electrons_per_atom": 4.0, "centre_eV": -2.04, "lower_mark_eV": -4.0, "upper_mark_eV": -0.3}}, "shares_within_0.3_eV_of_the_valence_band_top_percent": {"N 2p": 86, "Ac 6d": 3, "Ac 5f": 3, "Ba 5d": 3, "Mn 3d": 1, "the rest": 3}, "shares_within_0.3_eV_of_the_conduction_band_bottom_percent": {"Mn 3d": 47, "N 2p": 30, "Ba 5d": 8, "Ac 6d": 7, "Ac 5f": 2, "the rest": 6}, "shares_of_the_highest_filled_state_percent": {"N 2p": 87, "Ba 5d": 4, "Ac 6d": 3, "Ac 5f": 2, "Mn 3d": 1, "the rest": 5}, "shares_of_the_lowest_empty_state_percent": {"Mn 3d": 46, "N 2p": 29, "Ba 5d": 12, "Ac 6d": 5, "Ac 5f": 2, "the rest": 6}}, "structure": {"cell": {"a": 5.99, "b": 5.569, "c": 7.705, "beta": 105.7}, "sites": [["Ba", "2e", 0.2259, 0.25, 0.4431], ["Mn", "2e", 0.7141, 0.25, 0.7984], ["Ac", "2e", 0.2639, 0.25, 0.9578], ["N", "2e", 0.8602, 0.25, 0.0197], ["N", "2e", 0.908, 0.25, 0.6752], ["N", "4f", 0.4573, 0.5085, 0.2432]], "relaxed_in": "r²SCAN", "starting_structure": "a calculated one from the Alexandria database"}, "ground_state": {"method": "r²SCAN", "program": "our DFT code", "energy_above_hull_meV_per_atom": 51, "magnetic_order": "none"}, "notes_on_the_results": {"notes": ["The highest energy at which Ba 5p holds most of the states is −11.00 eV, with no empty range between that and the next filled states."]}, "run_times": {"this_property": ["Our DFT code, r²SCAN single point with density of states, 2 runs (14 atoms, 100 k-points, 800-point k-mesh for the density of states): 25 to 50 s each on 16 vCPUs.", "Of these, the runs added for the analysis of the shells (methods run: r²SCAN) used 6.7 vCPU-minutes.", "Of these, the runs added for the analysis of the band edges (methods run: r²SCAN) used 13 vCPU-minutes.", "A calculation may also rest on runs that weren't added for it."]}}